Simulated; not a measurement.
{"formula": "Rb3KPd2As2", "space_group": "Pm", "property": "relaxed structure and formation energy", "method": {"name": "r²SCAN+rVV10", "program": "dft", "known_error": "On compounds with a large volume per atom in our tests, it missed measured formation enthalpies by 0.06 eV per atom and volumes by 1.7% on average. Its competing phases and elements may have used any of our builds. Put on one zero, their energies agreed within 0.13 meV per atom in nine of ten, but about one magnetic run in fifty ended in another state."}, "notes": ["The hull is built from a list of measured and predicted phases of these elements, in the same method. Most of those were relaxed by a learned potential and then loosely by DFT, which in a few left the potential's cell as it was.", "In our tests the cohesive energies of 22 transition metals missed by 0.4 eV per atom on average, and a compound carries its elements' errors in proportion.", "The states at the Fermi level are averaged over about 0.1 eV.", "A label such as Rb1 counts that element's sites, in the structure's order.", "Our list of phases has no other structure of this formula, so none was compared.", "r²SCAN+rVV10 can give a metal moments that are too large, or that the real one lacks, and can choose the wrong order."], "caution": "Some of these results are doubtful; see the notes after them.", "structure": {"cell": {"a": 6.325, "b": 5.851, "c": 6.561, "beta": 104.84}, "sites": [["Rb", "1a", 0, 0, 0], ["Rb", "1a", 0.3481, 0, 0.6637], ["Rb", "1b", 0.0626, 0.5, 0.3512], ["K", "1b", 0.7142, 0.5, 0.6814], ["Pd", "2c", 0.5359, 0.2515, 0.176], ["As", "1a", 0.7715, 0, 0.4312], ["As", "1b", 0.2933, 0.5, 0.9222]], "relaxed_in": "r²SCAN+rVV10", "before_relaxation": {"source": "a calculated one from the Open Quantum Materials Database", "space_group": "Pm", "cell": {"a": 6.505, "b": 5.991, "c": 6.576, "beta": 105.37}, "sites": [["Rb", "1a", 0, 0, 0], ["Rb", "1a", 0.3452, 0, 0.6594], ["Rb", "1b", 0.0509, 0.5, 0.3558], ["K", "1b", 0.7047, 0.5, 0.6922], ["Pd", "2c", 0.5372, 0.2525, 0.1715], ["As", "1a", 0.7638, 0, 0.43], ["As", "1b", 0.2846, 0.5, 0.9302]]}}, "values": {"formation_energy_eV_per_atom": -0.454, "energy_above_hull_meV_per_atom": 2, "cohesive_energy_eV_per_atom": 2.76, "band_gap_eV": 0.0, "states_at_fermi_level_per_eV_per_atom": 0.31, "unenhanced_sommerfeld_coefficient_mJ_per_K2_per_mol_of_atoms": 0.73, "density_g_per_cm3": 4.66, "volume_Å3_per_atom": 29.34, "magnetic_order": "ferromagnetic", "kind_of_order_is_decided_in_this_method": false, "net_moment_μB_per_formula_unit": 1.05, "dimensions_of_bonding": 3, "is_polar": true, "nearest_neighbours_Å": {"Pd–As": 2.43, "Rb–As": 3.4, "K–As": 3.42, "Rb–K": 3.46}, "neighbours": {"Rb1": "4 As (1 at 3.49, 2 at 3.57 and 1 at 3.64 Å), 3 Rb (1 at 3.49 and 2 at 3.68 Å) and 2 Pd at 3.60 Å", "Rb2": "4 As (1 at 3.40, 2 at 3.44 and 1 at 3.57 Å), 3 Rb (1 at 3.49 and 2 at 3.76 Å), 2 Pd at 3.58 Å and 2 K at 3.71 Å", "Rb3": "3 K (1 at 3.46, 1 at 4.14 and 1 at 4.38 Å), 4 As (1 at 3.49, 2 at 3.57 and 1 at 3.66 Å), 4 Pd (2 at 3.55 and 2 at 3.76 Å) and 4 Rb (2 at 3.68 and 2 at 3.76 Å)", "K": "4 As (2 at 3.42, 1 at 3.43 and 1 at 3.60 Å), 7 Rb at 3.46 to 4.38 Å and 4 Pd (2 at 3.53 and 2 at 3.97 Å)", "Pd": "2 As at 2.43 and 2.44 Å (179° apart), 2 Pd at 2.91 and 2.94 Å, 1 K at 3.53 Å and 5 Rb at 3.55 to 3.76 Å", "As1 and As2": "2 Pd at 2.43 to 2.44 Å (73 to 74° apart), 6 Rb at 3.40 to 3.66 Å and 2 K at 3.42 to 3.60 Å"}, "lowest_mixture_of_other_formulas": [{"formula": "Rb2PdAs", "space_group": "Cmcm", "share_of_atoms": 0.5, "formation_energy_eV_per_atom": -0.449, "structure_is_from": "Alexandria"}, {"formula": "RbKPdAs", "space_group": "P2_1/m", "share_of_atoms": 0.5, "formation_energy_eV_per_atom": -0.463, "structure_is_from": "OQMD"}], "energy_above_that_mixture_meV_per_atom": 2}, "notes_on_the_results": {"notes": ["DFT reaches this structure both by itself and after a learned potential has taken the relaxation's first steps. No distortion of lower symmetry was looked for, except any that an order of spins or orbitals brings, so the crystal may be unstable against one.", "The formation energy is relative to bcc Rb, bcc K, fcc Pd (ferromagnetic in r²SCAN+rVV10, unlike the real metal; the moments lower that metal by about 10 meV per Pd atom) and grey As.", "The magnetic order is undecided, since a rougher run with opposed spins, which are slight within the atomic spheres, ended near or below parallel spins and wasn't followed up."]}, "run_times": {"relaxation_and_ground_state": ["The learned potential PET-MAD, first guess at the structure, which DFT may not use (8 atoms): 15 s on 4 vCPUs (AMD EPYC).", "r²SCAN+rVV10 single point, 3 runs (8 atoms): from 17 s (150 k-points, light settings) to 32 s (40 k-points, spin-polarised) on 4 vCPUs (Intel Xeon), summing to 73 s.", "r²SCAN+rVV10 single point, 27 runs (spin-polarised): from 13 s (8 atoms, 150 k-points, light settings) to 68 s (8 atoms, 480 k-points) on 16 vCPUs, summing to 13 min.", "r²SCAN+rVV10 relaxation, 6 runs (spin-polarised): from 20 s (8 atoms, 64 k-points, 4 steps) to 93 s (16 atoms, 100 k-points, 5 steps) on 16 vCPUs (Intel Xeon), summing to 5.8 min.", "r²SCAN+rVV10 single point with band energies (8 atoms, 480 k-points, bands at 309 k-points, spin-polarised): 1.7 min on 16 vCPUs (Intel Xeon).", "Together these used 5.6 vCPU-hours."]}}